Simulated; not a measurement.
{"molecule": "SiH3(NC4H8)", "what": "The cross section and rate for the ionisation of (pyrrolidino)silane by electrons, with its polarisability, in the gas", "formula": "C4H11NSi", "ligands": {"NC4H8": "pyrrolidino"}, "about": "Each species is calculated as one molecule in vacuum, in its lowest form found. Molecules are chosen to fill series, and some have never been made.", "series": ["The ions of SiH3X, in the gas"], "method": {"structure": "The lowest form found of the neutral, a singlet, from starts that the learned potential OrbMol-v2 proposed. It was relaxed in ωB97X-D3(BJ), in PySCF.", "cross_section": "The binary-encounter-Bethe (BEB) model of Kim and Rudd (Phys. Rev. A 50, 3954), a formula with no fitted constant, on the binding and kinetic energies of Hartree–Fock orbitals from PySCF 2.15.1. Those are in def2-TZVP. The level with the largest share (99%) of the orbital that ωB97X-D3(BJ)'s ion lacks is moved to ωB97M-V's vertical ionisation energy, as is any that lies above that, and the others keep Hartree–Fock's energies, which are often too deep. The rates depend strongly on those levels, so they're rougher than the peak. It's the total over all the ions that a collision gives, but leaves out excitation followed by autoionisation. Orbitals of like energies are listed together. Atoms beyond Ne have that basis uncontracted, and SBKJC core potentials, after Huo and Kim (Chem. Phys. Lett. 319, 576). Ionisation from those cores is left out.", "on_G₀W₀'s_levels": "The same sum, on ωB97X-D3(BJ)'s orbitals in that basis, with their binding energies from PySCF's G₀W₀ (density-fitted, by analytic continuation), and with no level moved. Each estimates a band of the photoelectron spectrum, without spin–orbit coupling, though beyond about 20 eV a real band often breaks up into satellites. Levels that DFT puts deeper than 40 eV only keep DFT's energies, and are marked so. A level's make-up is Löwdin's, in the free atoms' orbitals.", "dipole_and_polarisability": "ωB97M-V without its VV10 term, in PySCF, with all electrons in x2c-TZVPPall and diffuse functions. The polarisability is the electronic part alone, from the dipole in small static fields."}, "checks_against_measurements": ["On 13 measured peak cross sections of main-group molecules (etchants, CO2 and halides of Si, Ga, Ge and Sn), BEB on Hartree–Fock's levels is off by a mean of 1.54 Å² (20.6%), and it misses the limits that were set beforehand (20% in values, 50% in their differences, and 85% of those with the right sign). Its mean signed error is -9.8%, and its largest is 3.71 Å². Its differences between related molecules are 38% off, and 10 of the 11 that are clearly not zero have the right sign. On those 13, BEB on G₀W₀'s levels is off by 22.7%, and misses the limits too. On 7 more (alcohols, oxides of nitrogen and C2H2), which are too few to judge, the two are off by 12.5% and 20.6%, or 16.1% and 19.5% with a rough value for SiMe4.", "The rates, and the cross sections away from the peak, aren't checked.", "On 240 measured photoelectron bands up to 20 eV, of 50 small closed-shell molecules with no metal (matched in order), G₀W₀ is off by a mean of 0.24 eV (1.6%) and at most 1.0 eV, which passes the limit of 3% that was set beforehand. On 58 measured first bands of closed shells, many with heavy atoms, G₀W₀ is off by a mean of 0.15 eV (1.3%) and at most 0.5 eV, which passes the limit of 3% that was set beforehand. Radicals' aren't checked.", "On 16 measured polarisabilities (of hydrides, halides, three metallocenes and OsO4), ωB97M-V is off by a mean of 0.31 Å³ (3.6%), which passes the limit of 6% that was set beforehand, as do its trends. It had no case like this one, so this counts as unchecked."], "vertical_ionisation_energy_eV": {"ωB97M-V": 8.41, "PBE0-D3(BJ)": 8.22, "r²SCAN-D4": 8.12, "B2GP-PLYP-D3(BJ)": 8.4, "CCSD(T)": 8.5}, "Hartree–Fock_orbitals_[binding_eV,kinetic_eV,electrons]": [[9.6, 40.1, 2, "moved to the ionisation energy"], [12.5, 29.3, 2], [12.6, 23.5, 2], [12.8, 18.9, 2], [13.0, 34.2, 2], [13.4, 30.2, 2], [13.5, 35.4, 2], [14.4, 34.3, 2], [15.4, 27.9, 2], [16.2, 29.0, 2], [17.0, 22.2, 2], [18.0, 23.8, 2], [19.6, 22.4, 2], [21.4, 35.6, 2], [22.2, 34.8, 2], [26.6, 37.5, 2], [27.8, 39.1, 2], [33.1, 43.5, 2], [305.8, 436.0, 8], [422.6, 601.8, 2]], "BEB_cross_section_Å²": {"10 eV": 0.279, "12 eV": 0.623, "15 eV": 2.04, "20 eV": 5.5, "30 eV": 10.8, "50 eV": 15.2, "70 eV": 16.1, "100 eV": 15.6, "200 eV": 12.2, "500 eV": 7.12, "1000 eV": 4.29}, "its_peak": {"eV": 73, "Å²": 16.1}, "BEB_rate_coefficient_for_Maxwellian_electrons_m³_per_s": {"kT = 2 eV": {"value": 4.2e-16, "with_the_methods'_highest_and_lowest_ionisation_energies": [4e-16, 4.8e-16]}, "kT = 3 eV": {"value": 3.1e-15, "with_the_methods'_highest_and_lowest_ionisation_energies": [3.1e-15, 3.4e-15]}, "kT = 5 eV": {"value": 2e-14, "with_the_methods'_highest_and_lowest_ionisation_energies": [2e-14, 2.1e-14]}, "kT = 10 eV": {"value": 1.1e-13, "with_the_methods'_highest_and_lowest_ionisation_energies": [1.1e-13, 1.1e-13]}}, "on_G₀W₀'s_levels": {"G₀W₀_levels_[binding_eV,kinetic_eV,electrons,make-up]": [[8.7, 41.1, 2, "66% N 2p, 25% H 1s"], [11.9, 30.2, 2, "50% H 1s, 47% C 2p"], [12.0, 24.4, 2, "45% H 1s, 30% C 2p"], [12.2, 35.9, 2, "67% C 2p"], [12.3, 18.3, 2, "53% H 1s, 33% Si 3p"], [12.6, 35.9, 2, "48% C 2p, 21% N 2p"], [12.7, 30.3, 2, "55% C 2p, 30% H 1s"], [13.5, 34.4, 2, "47% C 2p, 27% H 1s"], [14.3, 28.3, 2, "51% C 2p, 28% H 1s"], [15.1, 30.2, 2, "54% C 2p, 27% H 1s"], [15.8, 23.5, 2, "35% C 2p, 33% H 1s"], [16.6, 24.0, 2, "62% C 2p, 24% H 1s"], [18.1, 23.7, 2, "32% H 1s, 27% C 2p"], [19.3, 36.6, 2, "30% C 2s, 29% C 2p"], [19.8, 33.9, 2, "23% H 1s, 23% C 2s"], [23.4, 38.6, 2, "53% C 2s, 22% H 1s"], [24.1, 40.0, 2, "44% C 2s, 20% C 2p"], [28.2, 43.9, 2, "36% N 2s, 32% C 2s"], [279.9, 435.5, 8, "99% C 1s", "DFT's"], [391.6, 601.3, 2, "100% N 1s", "DFT's"]], "BEB_cross_section_Å²": {"10 eV": 0.2, "12 eV": 0.526, "15 eV": 2.49, "20 eV": 6.5, "30 eV": 12.4, "50 eV": 16.9, "70 eV": 17.7, "100 eV": 17.1, "200 eV": 13.3, "500 eV": 7.68, "1000 eV": 4.62}, "its_peak": {"eV": 70, "Å²": 17.7}, "BEB_rate_coefficient_for_Maxwellian_electrons_m³_per_s": {"kT = 2 eV": 4.3e-16, "kT = 3 eV": 3.5e-15, "kT = 5 eV": 2.3e-14, "kT = 10 eV": 1.2e-13}, "agreement": "Its first level, at 8.72 eV, is 4% above ωB97M-V's vertical ionisation energy. Its peak is 10% above that on Hartree–Fock's levels, and its rate at kT = 3 eV is 12% above theirs."}, "in_ωB97M-V": {"dipole_moment_D": 1.26, "mean_polarisability_Å³": 12.4}, "atoms_in_ωB97X-D3(BJ)_Å": "Si 0.000 0.000 0.000; H -0.038 -0.898 -1.196; H -1.226 0.841 -0.036; H 1.224 0.837 -0.112; C 0.881 -1.712 3.524; C -0.667 -1.703 3.573; C -1.103 -1.472 2.114; N 0.045 -0.811 1.509; C 1.227 -1.476 2.041; H 1.290 -0.901 4.143; H 1.310 -2.656 3.894; H -1.026 -0.881 4.210; H -1.084 -2.638 3.977; H -2.006 -0.847 2.025; H -1.317 -2.443 1.622; H 1.408 -2.446 1.533; H 2.124 -0.854 1.899", "run_times": ["ωB97X-D3(BJ) relaxations of a neutral species, with its vibrations, and its single points in four functionals and with spin–orbit coupling, and its ions at that structure, its Hartree–Fock orbitals and its dipole in small fields, in PySCF (17 atoms): 366 s on 8 vCPUs (Intel Xeon).", "ωB97X-D3(BJ) single points of a neutral and its cation, with the neutral's Hartree–Fock orbitals and G0W0 levels, in PySCF (17 atoms): 82 s on 4 vCPUs (Intel Xeon)."]}